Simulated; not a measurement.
{"formula": "MnV5O12", "space_group": "C2", "property": "Bader charges", "method": {"name": "r²SCAN+U (U = 1.7 eV on Mn and 1 eV on V), with Bader's analysis of the density", "program": "our DFT code", "known_error": "In our tests on over 100 crystals, our DFT code's and VASP's mean charges of an element differed by 0.01 e in the median, and by about 0.3 e at most, in perchlorates, where our DFT code's match a calculation with all the electrons."}, "notes": ["Sites are numbered by element in the order of the structure's list, and are given only where an element's atoms differ by 0.05 e or more.", "A Bader charge is not an oxidation state: in a salt it's usually smaller, and in an alloy it also counts how the atoms share the space.", "Our own script averages the atoms' charges, and gives any maximum of the density on a bond between two like atoms of a non-metal or metalloid to those atoms.", "The remaining notes are on the crystal's structure and ground state.", "In our tests on oxides, the gap in r²SCAN with a U missed measured ones by 0.5 eV on average, and was about as often too wide as too narrow.", "r²SCAN+U can choose the wrong magnetic order, or give one to a crystal that really has none."], "values": {"mean_charges_e": {"Mn": 1.66, "V": 2.2, "O": -1.06}, "charges_of_unlike_sites_e": {"V1": 1.85, "V2": 2.29, "V3": 2.3, "O1": -1.11, "O2": -1.1, "O3": -1.05, "O4": -1.02, "O5": -1.06, "O6": -1.01}, "mean_basin_volumes_Å3": {"Mn": 9.7, "V": 7.8, "O": 16.1}}, "structure": {"cell": {"a": 10.031, "b": 9.048, "c": 5.798, "beta": 110.53}, "sites": [["Mn", "2a", 0, -0.0004, 0], ["V", "2b", 0, 0.8233, 0.5], ["V", "4c", 0.2002, 0.4991, 0.4878], ["V", "4c", 0.2039, 0.3204, 0.9957], ["O", "4c", 0.1157, 0.8369, 0.8742], ["O", "4c", 0.1185, 0.9878, 0.4044], ["O", "4c", 0.134, 0.4177, 0.1924], ["O", "4c", 0.1391, 0.671, 0.4728], ["O", "4c", 0.1432, 0.3972, 0.6974], ["O", "4c", 0.1539, 0.1462, 0.9825]], "relaxed_in": "r²SCAN+U (U = 1.7 eV on Mn and 1 eV on V)", "starting_structure": "a calculated one from the Alexandria database"}, "ground_state": {"method": "r²SCAN+U", "program": "our DFT code", "energy_above_hull_meV_per_atom": 40, "magnetic_order": "ferromagnetic"}, "run_times": {"this_property": ["Our DFT code, r²SCAN+U single point with Bader charges (18 atoms, 192 k-points, spin-polarised): 62 s on 16 vCPUs (AMD EPYC)."]}}